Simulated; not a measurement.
{"formula": "K3OCl", "space_group": "Pnma", "property": "surface energy and band edges", "of": {"face": "(1 0 0)", "termination": "2 K, with Cl at 1.17 Å beneath it as cut"}, "method": {"name": "r²SCAN+rVV10 on a slab, with HSE06 for the band edges that are marked so", "program": "dft", "known_error": "In our tests on ten faces, ionisation energies were on average 0.4 eV off in HSE06 and 0.8 in r²SCAN, and up to 1.1 and 1.7 too low (MgO), and seven faces' affinities 0.3 and 0.4 eV off on average, and up to 0.9 and 1.2; the surface energy is untested."}, "notes": ["The band edges are the crystal's own, and leave out the face's states in the gap.", "The cut breaks 8.3 K–Cl (3.19 to 3.43 Å) and 5.6 K–O (2.61 Å) bonds per nm², for the two new faces together.", "The slab is bare and stoichiometric. A learned potential (PET-OMat) chose its cut and starting positions, from which r²SCAN+rVV10 relaxed it, with its middle held. A reconstruction may have been missed.", "The remaining notes are on the crystal's structure and ground state.", "The gap in r²SCAN+rVV10 is typically 20 to 30% too narrow, by our tests."], "caution": "Some of these results are doubtful; see the notes after them.", "values": {"surface_energy_J_per_m2": 0.35, "ionisation_energy_eV": 1.52, "electron_affinity_eV": 0.04, "ionisation_energy_hse06_eV": 2.03, "electron_affinity_hse06_eV": -0.39, "gap_at_face_eV": 0.74, "empty_surface_states_below_conduction_bottom_eV": 0.74, "tensile_surface_stress_averaged_over_directions_N_per_m": 0.3, "outer_atoms_move_out_from_slab_middle_A": {"K": -0.38}}, "structure": {"cell": {"a": 7.265, "b": 10.146, "c": 7.09}, "sites": [["K", "4c", 0.022, 0.25, 0.0721], ["K", "8d", 0.2082, 0.0383, 0.7069], ["O", "4a", 0, 0, 0], ["Cl", "4c", 0.4532, 0.25, 0.9876]], "relaxed_in": "r²SCAN+rVV10", "starting_structure": "a calculated one from the Materials Project", "slab": {"atoms": 60, "thickness_A": 21.8, "surface_cell": {"a": 7.09, "b": 10.15, "gamma": 90.0}}}, "ground_state": {"method": "r²SCAN+rVV10", "program": "dft", "energy_above_hull_meV_per_atom": 23, "magnetic_order": "none"}, "notes_on_the_results": {"notes": ["The ionisation energy lies outside the usual range, so it may be wrong.", "The lowest of the face's empty states lies only 0.78 eV under the vacuum level, and so may reach well outside the face.", "The remaining notes are on the crystal's structure and ground state.", "Only estimates put some other structures of this formula higher, so one may still be lower. They rest on stored DFT results in the DFT code's r²SCAN, shifted by a fit to the scale of the DFT code's r²SCAN+rVV10. Only the shift depends on structures that a learned potential relaxed."]}, "run_times": {"this_property": ["The learned potential PET-OMat, first guess at the structure, which DFT may not use (20 atoms): 8 s on 4 vCPUs (Intel Xeon).", "The learned potential PET-OMat, screening and relaxations of candidate slabs, 3 runs (at most 128 atoms): from 79 s (1 face) to 10 min (12 faces) on 16 vCPUs (AMD EPYC), summing to 13 min.", "r²SCAN+rVV10 single point, 5 runs (cell with vacuum): from 13 s (40 atoms, 4 k-points) to 59 s (60 atoms, 12 k-points) on 16 vCPUs (Intel Xeon), summing to 3.3 min.", "r²SCAN+rVV10 single point, 6 runs: from 14 s (20 atoms, 60 k-points) to 1.7 min (40 atoms, 12 k-points, cell with vacuum) on 4 vCPUs, summing to 4.7 min.", "r²SCAN+rVV10 relaxation in a fixed cell, 3 runs (40 atoms, cell with vacuum): from 1.7 min (9 k-points, 4 steps) to 2.9 min (6 k-points, 6 steps) on 4 vCPUs (Intel Xeon), summing to 7.0 min.", "r²SCAN+rVV10 relaxation in a fixed cell, 2 runs (60 atoms, cell with vacuum): 1.7 min (12 k-points, 5 steps) and 1.9 min (9 k-points, 7 steps) on 16 vCPUs (Intel Xeon).", "r²SCAN+rVV10 single point with band energies, 2 runs (60 atoms, cell with vacuum): 1.9 min (12 k-points, bands at 14 k-points) and 2.3 min (9 k-points, bands at 16 k-points) on 16 vCPUs (Intel Xeon).", "r²SCAN+rVV10 single point with band energies, 2 runs (20 atoms, bands at 1 k-point): 24 s (18 k-points) and 46 s (36 k-points) on 4 vCPUs (Intel Xeon).", "HSE06 single point with band energies (20 atoms, 36 k-points, bands at 1 k-point): 27 s on 32 vCPUs (Intel Xeon).", "HSE06 single point, 2 runs (40 atoms, cell with vacuum): 1.9 min (4 k-points) and 2.8 min (6 k-points) on 16 vCPUs (Intel Xeon).", "Together these used 8.8 vCPU-hours.", "These runs were for 3 cuts of its faces together."]}}